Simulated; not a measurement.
{"material": "amorphous Hf₀.₅Si₀.₅O₁.₇₁N₀.₁₉ on 4H-SiC", "family": "amorphous insulators on GaN and silicon carbide", "design": {"channel": "4H-SiC", "host": "Hf", "guest": "Si", "share": 0.5, "nitrogen": 0.1}, "what": "one periodic stack of amorphous Hf₀.₅Si₀.₅O₁.₇₁N₀.₁₉ and 4H-SiC(0001), with two interfaces", "formula": "Hf18C120H24N8O72Si138", "method": "Quenched from the melt with the learned potential PET-MAD, and partly relaxed in r²SCAN with the channel's inner planes held. The barriers use this stack's line-up, HSE06 edges for the channel, and dielectric-dependent PBE0 edges for the vibrating glass. The channel is two mirrored halves, whose backs are capped with hydrogen and face each other across a gap.", "check_against_measurements": {"summary": "Barriers for holes were compared with 18 photoemission values from three groups, mostly of simple oxides on GaN. A change of insulator within one group's values was 0.63 eV off, against 1.03 eV for predicting no change, but among the metal oxides alone it was hardly better than predicting no change. Barriers for electrons failed the same check (1.6 eV off, no better than no change), and oxynitrides, the interface's own dipole and the other properties are unchecked.", "properties": {"barrier for holes": {"bar": "missed, with an error in a change of 0.63 eV, where 0.5 was allowed and predicting no change gives 1.03", "least_change_taken_as_resolved": "0.65 eV"}}, "failed": {"barrier for electrons": "an error in a change of 1.63 eV, against a bar of 0.50 and 1.60 for predicting no change"}}, "known_limit": "Against 12 measured cases on GaN and SiC, ten of this method's conduction edges were within about 0.8 eV, as often high as low. MgO's was about 3 eV too low, and that of an oxide of Al and Ti 1.5 eV too high. So a change in the barrier for electrons between insulators was no better than predicting none.", "caveats": ["By our own rule, a cell is partly crystallised if its cations' strongest Bragg peak is over half a perfect crystal's. Glassy ones have 0.15 to 0.4 of it, and some lie between.", "The hybrid's gaps of these glasses can miss those of real films by about 2 eV either way. Silica's is 9.9 eV against a measured 8.9 (Afanas'ev and Stesmans, 2000), and MgO's barriers on GaN are 2.3 eV for holes and 0.1 for electrons, against a measured 1.2 and 2.8 (Supardan and colleagues, 2019)."], "against_photoemission": "This very pair wasn't compared. In the check's Al₂Hf₂O₇ on 4H-SiC, the insulator's conduction edge over the channel's valence edge is 0.24 eV below one group's measured value, and the barrier for holes is 1.01 eV above one group's measured value. In the check's HfO₂ on 4H-SiC, the insulator's conduction edge over the channel's valence edge is 0.23 eV above one group's measured value, and the barrier for holes is 0.57 eV above one group's measured value. In the check's SiO₂ on 4H-SiC, the insulator's conduction edge over the channel's valence edge is 0.13 eV above one group's measured value, and the barrier for holes is 0.88 eV above one group's measured value. Nitrogen moves the valence edge, and this design may miss by another amount.", "quench_ps": 13.8, "partly_crystallised": false, "strongest_bragg_peak_of_the_cations": 0.237, "barriers_ev": {"electrons": 1.028, "holes": 2.182}, "r2scan_gap_at_one_k_point_ev": 2.626, "largest_force_left_ev_angstrom": 0.104, "structure_from_learned_potential": {"lattice_angstrom": [[9.228, 5.328, 0.0], [-9.228, 5.328, 0.0], [0.0, 0.0, 45.406]], "sites_fractional": [["Si", 0.0009, 0.5017, 0.6032], ["Si", 0.1692, 0.8377, 0.6027], ["Si", 0.0035, 0.9985, 0.6042], ["Si", 0.1647, 0.3362, 0.6038], ["Si", 0.3306, 0.6676, 0.6036], ["Si", 0.333, 0.1673, 0.6043], ["Si", 0.4981, 0.5028, 0.6052], ["Si", 0.6625, 0.8325, 0.6039], ["Si", 0.499, 0.0002, 0.6039], ["Si", 0.6691, 0.337, 0.6039], ["Si", 0.8331, 0.672, 0.6031], ["Si", 0.834, 0.1657, 0.6039], ["C", 0.1664, 0.6688, 0.5898], ["C", 0.3338, 0.0022, 0.5891], ["C", 0.1662, 0.1681, 0.5907], ["C", 0.3329, 0.502, 0.5901], ["C", 0.4978, 0.8332, 0.5896], ["C", 0.5001, 0.3362, 0.5912], ["C", 0.6648, 0.6668, 0.59], ["C", 0.8338, 0.9977, 0.5909], ["C", 0.6671, 0.1678, 0.5904], ["C", 0.8351, 0.5047, 0.5902], ["C", 0.0016, 0.834, 0.5891], ["C", 0.9979, 0.3346, 0.5892], ["Si", 0.1668, 0.667, 0.548], ["Si", 0.3334, 0.0004, 0.548], ["Si", 0.1664, 0.1668, 0.5486], ["Si", 0.3335, 0.5005, 0.5484], ["Si", 0.4994, 0.833, 0.5482], ["Si", 0.4998, 0.3339, 0.5488], ["Si", 0.6659, 0.6665, 0.5483], ["Si", 0.8335, 0.9995, 0.5487], ["Si", 0.6667, 0.167, 0.5485], ["Si", 0.8336, 0.5008, 0.5483], ["Si", 0.0003, 0.8335, 0.5478], ["Si", 0.9995, 0.3335, 0.5481], ["C", 0.1667, 0.5, 0.5343], ["C", 0.3333, 0.8333, 0.5343], ["C", 0.1667, 1.0, 0.5343], ["C", 0.3333, 0.3333, 0.5343], ["C", 0.5, 0.6667, 0.5343], ["C", 0.5, 0.1667, 0.5343], ["C", 0.6667, 0.5, 0.5343], ["C", 0.8333, 0.8333, 0.5343], ["C", 0.6667, 1.0, 0.5343], ["C", 0.8333, 0.3333, 0.5343], ["C", 0.0, 0.6667, 0.5343], ["C", 0.0, 0.1667, 0.5343], ["Si", 0.1667, 0.5, 0.4926], ["Si", 0.3333, 0.8333, 0.4926], ["Si", 0.1667, 1.0, 0.4926], ["Si", 0.3333, 0.3333, 0.4926], ["Si", 0.5, 0.6667, 0.4926], ["Si", 0.5, 0.1667, 0.4926], ["Si", 0.6667, 0.5, 0.4926], ["Si", 0.8333, 0.8333, 0.4926], ["Si", 0.6667, 1.0, 0.4926], ["Si", 0.8333, 0.3333, 0.4926], ["Si", 0.0, 0.6667, 0.4926], ["Si", 0.0, 0.1667, 0.4926], ["C", 0.1667, 0.6667, 0.4787], ["C", 0.3333, 0.0, 0.4787], ["C", 0.1667, 0.1667, 0.4787], ["C", 0.3333, 0.5, 0.4787], ["C", 0.5, 0.8333, 0.4787], ["C", 0.5, 0.3333, 0.4787], ["C", 0.6667, 0.6667, 0.4787], ["C", 0.8333, 0.0, 0.4787], ["C", 0.6667, 0.1667, 0.4787], ["C", 0.8333, 0.5, 0.4787], ["C", 0.0, 0.8333, 0.4787], ["C", 0.0, 0.3333, 0.4787], ["Si", 0.1667, 0.6667, 0.4372], ["Si", 0.3333, 0.0, 0.4372], ["Si", 0.1667, 0.1667, 0.4372], ["Si", 0.3333, 0.5, 0.4372], ["Si", 0.5, 0.8333, 0.4372], ["Si", 0.5, 0.3333, 0.4372], ["Si", 0.6667, 0.6667, 0.4372], ["Si", 0.8333, 0.0, 0.4372], ["Si", 0.6667, 0.1667, 0.4372], ["Si", 0.8333, 0.5, 0.4372], ["Si", 0.0, 0.8333, 0.4372], ["Si", 0.0, 0.3333, 0.4372], ["C", 1.0, 0.5, 0.4234], ["C", 0.1667, 0.8333, 0.4234], ["C", 0.0, 0.0, 0.4234], ["C", 0.1667, 0.3333, 0.4234], ["C", 0.3333, 0.6667, 0.4234], ["C", 0.3333, 0.1667, 0.4234], ["C", 0.5, 0.5, 0.4234], ["C", 0.6667, 0.8333, 0.4234], ["C", 0.5, 1.0, 0.4234], ["C", 0.6667, 0.3333, 0.4234], ["C", 0.8333, 0.6667, 0.4234], ["C", 0.8333, 0.1667, 0.4234], ["Si", 1.0, 0.5, 0.3817], ["Si", 0.1667, 0.8333, 0.3817], ["Si", 0.0, 0.0, 0.3817], ["Si", 0.1667, 0.3333, 0.3817], ["Si", 0.3333, 0.6667, 0.3817], ["Si", 0.3333, 0.1667, 0.3817], ["Si", 0.5, 0.5, 0.3817], ["Si", 0.6667, 0.8333, 0.3817], ["Si", 0.5, 1.0, 0.3817], ["Si", 0.6667, 0.3333, 0.3817], ["Si", 0.8333, 0.6667, 0.3817], ["Si", 0.8333, 0.1667, 0.3817], ["C", 0.1667, 0.6667, 0.3678], ["C", 0.3333, 0.0, 0.3678], ["C", 0.1667, 0.1667, 0.3678], ["C", 0.3333, 0.5, 0.3678], ["C", 0.5, 0.8333, 0.3678], ["C", 0.5, 0.3333, 0.3678], ["C", 0.6667, 0.6667, 0.3678], ["C", 0.8333, 0.0, 0.3678], ["C", 0.6667, 0.1667, 0.3678], ["C", 0.8333, 0.5, 0.3678], ["C", 0.0, 0.8333, 0.3678], ["C", 0.0, 0.3333, 0.3678], ["H", 0.1667, 0.6667, 0.3443], ["H", 0.3333, 0.0, 0.3443], ["H", 0.1667, 0.1667, 0.3443], ["H", 0.3333, 0.5, 0.3443], ["H", 0.5, 0.8333, 0.3443], ["H", 0.5, 0.3333, 0.3443], ["H", 0.6667, 0.6667, 0.3443], ["H", 0.8333, 0.0, 0.3443], ["H", 0.6667, 0.1667, 0.3443], ["H", 0.8333, 0.5, 0.3443], ["H", 0.0, 0.8333, 0.3443], ["H", 0.0, 0.3333, 0.3443], ["Si", 0.0034, 0.5073, 0.001], ["Si", 0.1676, 0.8373, 0.0028], ["Si", 1.0, 0.0043, 0.0007], ["Si", 0.1659, 0.3367, 0.0023], ["Si", 0.3302, 0.6692, 0.0013], ["Si", 0.3273, 0.1701, 0.9985], ["Si", 0.4986, 0.5023, 0.9981], ["Si", 0.6601, 0.8279, 0.9973], ["Si", 0.4975, 0.0041, 0.9997], ["Si", 0.6783, 0.3374, 0.9985], ["Si", 0.839, 0.6717, 0.9999], ["Si", 0.8282, 0.1643, 0.9996], ["C", 0.1673, 0.6699, 0.0159], ["C", 0.3332, 0.0065, 0.0135], ["C", 0.1658, 0.1696, 0.0154], ["C", 0.335, 0.503, 0.014], ["C", 0.4995, 0.8369, 0.0131], ["C", 0.5028, 0.3348, 0.0103], ["C", 0.6669, 0.6661, 0.0126], ["C", 0.8285, 0.9974, 0.0124], ["C", 0.6654, 0.1679, 0.0139], ["C", 0.8356, 0.5042, 0.0144], ["C", 0.0001, 0.8382, 0.0148], ["C", 0.9965, 0.335, 0.0132], ["Si", 0.1667, 0.6669, 0.0564], ["Si", 0.3336, 0.0017, 0.0554], ["Si", 0.1667, 0.1667, 0.0561], ["Si", 0.3343, 0.5006, 0.0556], ["Si", 0.5005, 0.8344, 0.055], ["Si", 0.5008, 0.3337, 0.0542], ["Si", 0.6667, 0.6665, 0.0547], ["Si", 0.8318, 0.999, 0.0548], ["Si", 0.6664, 0.1669, 0.0554], ["Si", 0.8333, 0.5005, 0.0556], ["Si", 0.9995, 0.8341, 0.0559], ["Si", 0.9989, 0.3335, 0.0554], ["C", 0.1667, 0.5, 0.0692], ["C", 0.3333, 0.8333, 0.0692], ["C", 0.1667, 1.0, 0.0692], ["C", 0.3333, 0.3333, 0.0692], ["C", 0.5, 0.6667, 0.0692], ["C", 0.5, 0.1667, 0.0692], ["C", 0.6667, 0.5, 0.0692], ["C", 0.8333, 0.8333, 0.0692], ["C", 0.6667, 1.0, 0.0692], ["C", 0.8333, 0.3333, 0.0692], ["C", 0.0, 0.6667, 0.0692], ["C", 0.0, 0.1667, 0.0692], ["Si", 0.1667, 0.5, 0.1109], ["Si", 0.3333, 0.8333, 0.1109], ["Si", 0.1667, 1.0, 0.1109], ["Si", 0.3333, 0.3333, 0.1109], ["Si", 0.5, 0.6667, 0.1109], ["Si", 0.5, 0.1667, 0.1109], ["Si", 0.6667, 0.5, 0.1109], ["Si", 0.8333, 0.8333, 0.1109], ["Si", 0.6667, 1.0, 0.1109], ["Si", 0.8333, 0.3333, 0.1109], ["Si", 0.0, 0.6667, 0.1109], ["Si", 0.0, 0.1667, 0.1109], ["C", 0.1667, 0.6667, 0.1248], ["C", 0.3333, 0.0, 0.1248], ["C", 0.1667, 0.1667, 0.1248], ["C", 0.3333, 0.5, 0.1248], ["C", 0.5, 0.8333, 0.1248], ["C", 0.5, 0.3333, 0.1248], ["C", 0.6667, 0.6667, 0.1248], ["C", 0.8333, 0.0, 0.1248], ["C", 0.6667, 0.1667, 0.1248], ["C", 0.8333, 0.5, 0.1248], ["C", 0.0, 0.8333, 0.1248], ["C", 0.0, 0.3333, 0.1248], ["Si", 0.1667, 0.6667, 0.1664], ["Si", 0.3333, 0.0, 0.1664], ["Si", 0.1667, 0.1667, 0.1664], ["Si", 0.3333, 0.5, 0.1664], ["Si", 0.5, 0.8333, 0.1664], ["Si", 0.5, 0.3333, 0.1664], ["Si", 0.6667, 0.6667, 0.1664], ["Si", 0.8333, 0.0, 0.1664], ["Si", 0.6667, 0.1667, 0.1664], ["Si", 0.8333, 0.5, 0.1664], ["Si", 0.0, 0.8333, 0.1664], ["Si", 0.0, 0.3333, 0.1664], ["C", 1.0, 0.5, 0.1801], ["C", 0.1667, 0.8333, 0.1801], ["C", 0.0, 0.0, 0.1801], ["C", 0.1667, 0.3333, 0.1801], ["C", 0.3333, 0.6667, 0.1801], ["C", 0.3333, 0.1667, 0.1801], ["C", 0.5, 0.5, 0.1801], ["C", 0.6667, 0.8333, 0.1801], ["C", 0.5, 1.0, 0.1801], ["C", 0.6667, 0.3333, 0.1801], ["C", 0.8333, 0.6667, 0.1801], ["C", 0.8333, 0.1667, 0.1801], ["Si", 1.0, 0.5, 0.2218], ["Si", 0.1667, 0.8333, 0.2218], ["Si", 0.0, 0.0, 0.2218], ["Si", 0.1667, 0.3333, 0.2218], ["Si", 0.3333, 0.6667, 0.2218], ["Si", 0.3333, 0.1667, 0.2218], ["Si", 0.5, 0.5, 0.2218], ["Si", 0.6667, 0.8333, 0.2218], ["Si", 0.5, 1.0, 0.2218], ["Si", 0.6667, 0.3333, 0.2218], ["Si", 0.8333, 0.6667, 0.2218], ["Si", 0.8333, 0.1667, 0.2218], ["C", 0.1667, 0.6667, 0.2357], ["C", 0.3333, 0.0, 0.2357], ["C", 0.1667, 0.1667, 0.2357], ["C", 0.3333, 0.5, 0.2357], ["C", 0.5, 0.8333, 0.2357], ["C", 0.5, 0.3333, 0.2357], ["C", 0.6667, 0.6667, 0.2357], ["C", 0.8333, 0.0, 0.2357], ["C", 0.6667, 0.1667, 0.2357], ["C", 0.8333, 0.5, 0.2357], ["C", 0.0, 0.8333, 0.2357], ["C", 0.0, 0.3333, 0.2357], ["H", 0.1667, 0.6667, 0.2593], ["H", 0.3333, 0.0, 0.2593], ["H", 0.1667, 0.1667, 0.2593], ["H", 0.3333, 0.5, 0.2593], ["H", 0.5, 0.8333, 0.2593], ["H", 0.5, 0.3333, 0.2593], ["H", 0.6667, 0.6667, 0.2593], ["H", 0.8333, 0.0, 0.2593], ["H", 0.6667, 0.1667, 0.2593], ["H", 0.8333, 0.5, 0.2593], ["H", 0.0, 0.8333, 0.2593], ["H", 0.0, 0.3333, 0.2593], ["Hf", 0.9907, 0.3183, 0.6657], ["O", 0.1727, 0.8396, 0.6397], ["O", 0.9678, 0.7312, 0.6876], ["O", 0.1013, 0.5229, 0.6969], ["Hf", 0.6828, 0.6157, 0.9371], ["O", 0.4983, 0.01, 0.7361], ["Si", 0.9496, 0.554, 0.8409], ["Si", 0.4866, 0.009, 0.832], ["Hf", 0.4088, 0.7832, 0.7279], ["O", 0.0873, 0.7582, 0.7907], ["O", 0.0158, 0.0305, 0.9647], ["O", 0.1251, 0.3883, 0.8031], ["O", 0.1462, 0.4105, 0.748], ["O", 0.356, 0.5748, 0.7069], ["O", 0.8411, 0.0638, 0.9012], ["N", 0.5282, 0.8817, 0.8494], ["Si", 0.1858, 0.4476, 0.713], ["O", 0.3471, 0.6862, 0.8092], ["O", 0.0141, 0.9753, 0.6403], ["O", 0.4894, 0.0147, 0.9638], ["O", 0.8097, 0.1585, 0.9637], ["O", 0.8295, 0.3305, 0.686], ["O", 0.155, 0.3453, 0.6389], ["O", 0.2397, 0.6904, 0.7527], ["O", 0.1109, 0.2937, 0.697], ["O", 0.113, 0.2033, 0.9177], ["Hf", 0.6766, 0.0507, 0.7625], ["O", 0.9172, 0.6941, 0.8483], ["Si", 0.1846, 0.3312, 0.7742], ["O", 0.3216, 0.989, 0.9175], ["O", 0.6068, 0.4315, 0.8461], ["O", 0.3169, 0.8203, 0.6898], ["O", 0.2952, 0.1747, 0.9624], ["Si", 0.9225, 0.834, 0.6612], ["Si", 0.4129, 0.1096, 0.7351], ["O", 0.1584, 0.8256, 0.9672], ["Hf", 0.1511, 0.6027, 0.7907], ["O", 0.3182, 0.5965, 0.8965], ["Si", 0.1496, 0.1808, 0.9512], ["O", 0.1171, 0.595, 0.8395], ["O", 0.3225, 0.6683, 0.641], ["Hf", 0.6632, 0.3224, 0.8782], ["N", 0.8307, 0.5388, 0.7433], ["Hf", 0.3743, 0.0401, 0.6678], ["O", 0.3088, 0.2973, 0.832], ["O", 0.2603, 0.8112, 0.8747], ["O", 0.5972, 0.8174, 0.7017], ["Hf", 0.6658, 0.9083, 0.8858], ["O", 0.6378, 0.7965, 0.9619], ["O", 0.7522, 0.2606, 0.7623], ["Hf", 0.1784, 0.9731, 0.7954], ["Hf", 0.1323, 0.6824, 0.6696], ["Hf", 0.107, 0.2191, 0.8307], ["N", 0.6192, 0.7157, 0.9049], ["Hf", 0.4379, 0.6857, 0.9315], ["O", 0.0732, 0.7126, 0.9177], ["Si", 0.9742, 0.8685, 0.8578], ["O", 0.8463, 0.1667, 0.6394], ["O", 0.0143, 0.5088, 0.6402], ["N", 0.631, 0.1798, 0.9157], ["N", 0.8281, 0.003, 0.7396], ["O", 0.3212, 0.0711, 0.7654], ["Hf", 0.6676, 0.6181, 0.8686], ["O", 0.4938, 0.5219, 0.6414], ["Si", 0.6952, 0.3429, 0.6744], ["Si", 0.8179, 0.6149, 0.7113], ["O", 0.7931, 0.9918, 0.7955], ["Si", 0.9842, 0.2228, 0.9018], ["O", 0.675, 0.672, 0.8], ["O", 0.5621, 0.1524, 0.8517], ["O", 0.6872, 0.3589, 0.6391], ["O", 0.5508, 0.1993, 0.6834], ["O", 0.641, 0.8182, 0.6398], ["Si", 0.763, 0.8697, 0.7137], ["O", 0.3193, 0.6637, 0.9658], ["N", 0.6855, 0.5011, 0.9026], ["O", 0.908, 0.5176, 0.8063], ["O", 0.5432, 0.8136, 0.7631], ["O", 0.4999, 0.6127, 0.8421], ["N", 0.8652, 0.6776, 0.9619], ["O", 0.506, 0.8903, 0.9161], ["O", 0.8593, 0.9037, 0.6839], ["Si", 0.4833, 0.027, 0.9282], ["O", 0.4891, 0.9929, 0.6392], ["Si", 0.024, 0.6837, 0.9517], ["O", 0.1644, 0.3262, 0.9665], ["Hf", 0.497, 0.4516, 0.8106], ["O", 0.7213, 0.3434, 0.963], ["O", 0.9239, 0.3202, 0.9191], ["Si", 0.6912, 0.3695, 0.7555], ["O", 0.9496, 0.8715, 0.7753], ["O", 0.8112, 0.8459, 0.8621], ["O", 0.3307, 0.1543, 0.6399], ["O", 0.709, 0.4926, 0.6887], ["O", 0.3012, 0.0567, 0.7084], ["Hf", 0.4849, 0.6726, 0.6646], ["Hf", 0.8478, 0.6489, 0.7826], ["O", 0.0153, 0.5364, 0.9651], ["Si", 0.7749, 0.2547, 0.9401], ["O", 0.3584, 0.4069, 0.7767], ["Hf", 0.5736, 0.7974, 0.8072], ["O", 0.5407, 0.2793, 0.7375], ["O", 0.3228, 0.9721, 0.8235], ["O", 0.0379, 0.2632, 0.8678], ["O", 0.0789, 0.9123, 0.886], ["O", 0.6466, 0.4283, 0.7853], ["O", 0.057, 0.9948, 0.8332], ["N", 0.0879, 0.1482, 0.782], ["O", 0.4983, 0.5099, 0.961], ["Hf", 0.3232, 0.6825, 0.8575], ["O", 0.7611, 0.7207, 0.7244], ["Si", 0.9184, 0.0063, 0.7713], ["Si", 0.1874, 0.8578, 0.8994], ["O", 0.5644, 0.0099, 0.8007], ["O", 0.862, 0.4264, 0.8636], ["O", 0.8368, 0.6955, 0.6395]]}, "structure_after_r2scan": {"lattice_angstrom": [[9.228, 5.328, 0.0], [-9.228, 5.328, 0.0], [0.0, 0.0, 45.406]], "sites_fractional": [["Si", 0.0006, 0.4981, 0.6029], ["Si", 0.1685, 0.8344, 0.6028], ["Si", 0.0026, 0.9948, 0.6042], ["Si", 0.1647, 0.3334, 0.6035], ["Si", 0.3307, 0.6646, 0.603], ["Si", 0.3331, 0.1645, 0.6043], ["Si", 0.4983, 0.5001, 0.6045], ["Si", 0.6628, 0.83, 0.6037], ["Si", 0.4993, 0.9978, 0.6035], ["Si", 0.669, 0.3344, 0.6036], ["Si", 0.833, 0.6683, 0.6027], ["Si", 0.8336, 0.163, 0.6036], ["C", 0.1662, 0.6663, 0.5898], ["C", 0.3334, 0.9995, 0.5893], ["C", 0.166, 0.1652, 0.5908], ["C", 0.3328, 0.4994, 0.5898], ["C", 0.498, 0.8311, 0.5895], ["C", 0.5, 0.3334, 0.591], ["C", 0.6653, 0.6648, 0.5898], ["C", 0.8337, 0.9954, 0.5908], ["C", 0.667, 0.1657, 0.5903], ["C", 0.835, 0.5016, 0.5901], ["C", 0.0014, 0.8313, 0.589], ["C", 0.998, 0.3318, 0.589], ["Si", 0.1667, 0.6667, 0.548], ["Si", 0.3332, 0.9999, 0.5481], ["Si", 0.1663, 0.1661, 0.5487], ["Si", 0.3334, 0.5, 0.5482], ["Si", 0.4995, 0.8327, 0.5481], ["Si", 0.4997, 0.3334, 0.5487], ["Si", 0.666, 0.6661, 0.5482], ["Si", 0.8335, 0.9989, 0.5486], ["Si", 0.6666, 0.1665, 0.5485], ["Si", 0.8338, 0.5003, 0.5482], ["Si", 0.0004, 0.8331, 0.5478], ["Si", 0.9993, 0.333, 0.548], ["C", 0.1667, 0.5, 0.5343], ["C", 0.3333, 0.8333, 0.5343], ["C", 0.1667, 1.0, 0.5343], ["C", 0.3333, 0.3333, 0.5343], ["C", 0.5, 0.6667, 0.5343], ["C", 0.5, 0.1667, 0.5343], ["C", 0.6667, 0.5, 0.5343], ["C", 0.8333, 0.8333, 0.5343], ["C", 0.6667, 1.0, 0.5343], ["C", 0.8333, 0.3333, 0.5343], ["C", 0.0, 0.6667, 0.5343], ["C", 0.0, 0.1667, 0.5343], ["Si", 0.1667, 0.5, 0.4926], ["Si", 0.3333, 0.8333, 0.4926], ["Si", 0.1667, 1.0, 0.4926], ["Si", 0.3333, 0.3333, 0.4926], ["Si", 0.5, 0.6667, 0.4926], ["Si", 0.5, 0.1667, 0.4926], ["Si", 0.6667, 0.5, 0.4926], ["Si", 0.8333, 0.8333, 0.4926], ["Si", 0.6667, 1.0, 0.4926], ["Si", 0.8333, 0.3333, 0.4926], ["Si", 0.0, 0.6667, 0.4926], ["Si", 0.0, 0.1667, 0.4926], ["C", 0.1667, 0.6667, 0.4787], ["C", 0.3333, 0.0, 0.4787], ["C", 0.1667, 0.1667, 0.4787], ["C", 0.3333, 0.5, 0.4787], ["C", 0.5, 0.8333, 0.4787], ["C", 0.5, 0.3333, 0.4787], ["C", 0.6667, 0.6667, 0.4787], ["C", 0.8333, 0.0, 0.4787], ["C", 0.6667, 0.1667, 0.4787], ["C", 0.8333, 0.5, 0.4787], ["C", 0.0, 0.8333, 0.4787], ["C", 0.0, 0.3333, 0.4787], ["Si", 0.1667, 0.6667, 0.4372], ["Si", 0.3333, 0.0, 0.4372], ["Si", 0.1667, 0.1667, 0.4372], ["Si", 0.3333, 0.5, 0.4372], ["Si", 0.5, 0.8333, 0.4372], ["Si", 0.5, 0.3333, 0.4372], ["Si", 0.6667, 0.6667, 0.4372], ["Si", 0.8333, 0.0, 0.4372], ["Si", 0.6667, 0.1667, 0.4372], ["Si", 0.8333, 0.5, 0.4372], ["Si", 0.0, 0.8333, 0.4372], ["Si", 0.0, 0.3333, 0.4372], ["C", 1.0, 0.5, 0.4234], ["C", 0.1667, 0.8333, 0.4234], ["C", 0.0, 0.0, 0.4234], ["C", 0.1667, 0.3333, 0.4234], ["C", 0.3333, 0.6667, 0.4234], ["C", 0.3333, 0.1667, 0.4234], ["C", 0.5, 0.5, 0.4234], ["C", 0.6667, 0.8333, 0.4234], ["C", 0.5, 1.0, 0.4234], ["C", 0.6667, 0.3333, 0.4234], ["C", 0.8333, 0.6667, 0.4234], ["C", 0.8333, 0.1667, 0.4234], ["Si", 1.0, 0.5, 0.3817], ["Si", 0.1667, 0.8333, 0.3817], ["Si", 0.0, 0.0, 0.3817], ["Si", 0.1667, 0.3333, 0.3817], ["Si", 0.3333, 0.6667, 0.3817], ["Si", 0.3333, 0.1667, 0.3817], ["Si", 0.5, 0.5, 0.3817], ["Si", 0.6667, 0.8333, 0.3817], ["Si", 0.5, 1.0, 0.3817], ["Si", 0.6667, 0.3333, 0.3817], ["Si", 0.8333, 0.6667, 0.3817], ["Si", 0.8333, 0.1667, 0.3817], ["C", 0.1667, 0.6667, 0.3678], ["C", 0.3333, 0.0, 0.3678], ["C", 0.1667, 0.1667, 0.3678], ["C", 0.3333, 0.5, 0.3678], ["C", 0.5, 0.8333, 0.3678], ["C", 0.5, 0.3333, 0.3678], ["C", 0.6667, 0.6667, 0.3678], ["C", 0.8333, 0.0, 0.3678], ["C", 0.6667, 0.1667, 0.3678], ["C", 0.8333, 0.5, 0.3678], ["C", 0.0, 0.8333, 0.3678], ["C", 0.0, 0.3333, 0.3678], ["H", 0.1667, 0.6667, 0.3443], ["H", 0.3333, 0.0, 0.3443], ["H", 0.1667, 0.1667, 0.3443], ["H", 0.3333, 0.5, 0.3443], ["H", 0.5, 0.8333, 0.3443], ["H", 0.5, 0.3333, 0.3443], ["H", 0.6667, 0.6667, 0.3443], ["H", 0.8333, 0.0, 0.3443], ["H", 0.6667, 0.1667, 0.3443], ["H", 0.8333, 0.5, 0.3443], ["H", 0.0, 0.8333, 0.3443], ["H", 0.0, 0.3333, 0.3443], ["Si", 0.0031, 0.5048, 0.0011], ["Si", 0.1675, 0.8354, 0.0025], ["Si", 0.0001, 0.0028, 0.0007], ["Si", 0.1656, 0.3349, 0.002], ["Si", 0.3302, 0.6682, 0.0013], ["Si", 0.3278, 0.1682, 0.9984], ["Si", 0.4979, 0.5012, 0.9982], ["Si", 0.6606, 0.8277, 0.9976], ["Si", 0.4977, 0.0012, 0.9998], ["Si", 0.6776, 0.3347, 0.9983], ["Si", 0.8392, 0.6698, 0.9996], ["Si", 0.8291, 0.1632, 1.0], ["C", 0.1671, 0.6685, 0.0158], ["C", 0.3333, 0.0046, 0.0133], ["C", 0.1663, 0.1684, 0.0153], ["C", 0.3343, 0.5016, 0.0139], ["C", 0.4993, 0.8352, 0.0134], ["C", 0.5029, 0.3338, 0.01], ["C", 0.6672, 0.6649, 0.0124], ["C", 0.8293, 0.9966, 0.0126], ["C", 0.6653, 0.1661, 0.0138], ["C", 0.8349, 0.5018, 0.0142], ["C", 0.0005, 0.8368, 0.0145], ["C", 0.9972, 0.3336, 0.0134], ["Si", 0.1667, 0.6667, 0.0563], ["Si", 0.3333, 0.0013, 0.0553], ["Si", 0.1668, 0.1665, 0.056], ["Si", 0.3341, 0.5004, 0.0555], ["Si", 0.5003, 0.834, 0.0551], ["Si", 0.5008, 0.3334, 0.0542], ["Si", 0.6668, 0.6662, 0.0547], ["Si", 0.8319, 0.9988, 0.0549], ["Si", 0.6663, 0.1666, 0.0553], ["Si", 0.8332, 0.5001, 0.0554], ["Si", 0.9995, 0.8338, 0.0557], ["Si", 0.9991, 0.3333, 0.0554], ["C", 0.1667, 0.5, 0.0692], ["C", 0.3333, 0.8333, 0.0692], ["C", 0.1667, 1.0, 0.0692], ["C", 0.3333, 0.3333, 0.0692], ["C", 0.5, 0.6667, 0.0692], ["C", 0.5, 0.1667, 0.0692], ["C", 0.6667, 0.5, 0.0692], ["C", 0.8333, 0.8333, 0.0692], ["C", 0.6667, 1.0, 0.0692], ["C", 0.8333, 0.3333, 0.0692], ["C", 0.0, 0.6667, 0.0692], ["C", 0.0, 0.1667, 0.0692], ["Si", 0.1667, 0.5, 0.1109], ["Si", 0.3333, 0.8333, 0.1109], ["Si", 0.1667, 1.0, 0.1109], ["Si", 0.3333, 0.3333, 0.1109], ["Si", 0.5, 0.6667, 0.1109], ["Si", 0.5, 0.1667, 0.1109], ["Si", 0.6667, 0.5, 0.1109], ["Si", 0.8333, 0.8333, 0.1109], ["Si", 0.6667, 1.0, 0.1109], ["Si", 0.8333, 0.3333, 0.1109], ["Si", 0.0, 0.6667, 0.1109], ["Si", 0.0, 0.1667, 0.1109], ["C", 0.1667, 0.6667, 0.1248], ["C", 0.3333, 0.0, 0.1248], ["C", 0.1667, 0.1667, 0.1248], ["C", 0.3333, 0.5, 0.1248], ["C", 0.5, 0.8333, 0.1248], ["C", 0.5, 0.3333, 0.1248], ["C", 0.6667, 0.6667, 0.1248], ["C", 0.8333, 0.0, 0.1248], ["C", 0.6667, 0.1667, 0.1248], ["C", 0.8333, 0.5, 0.1248], ["C", 0.0, 0.8333, 0.1248], ["C", 0.0, 0.3333, 0.1248], ["Si", 0.1667, 0.6667, 0.1664], ["Si", 0.3333, 0.0, 0.1664], ["Si", 0.1667, 0.1667, 0.1664], ["Si", 0.3333, 0.5, 0.1664], ["Si", 0.5, 0.8333, 0.1664], ["Si", 0.5, 0.3333, 0.1664], ["Si", 0.6667, 0.6667, 0.1664], ["Si", 0.8333, 0.0, 0.1664], ["Si", 0.6667, 0.1667, 0.1664], ["Si", 0.8333, 0.5, 0.1664], ["Si", 0.0, 0.8333, 0.1664], ["Si", 0.0, 0.3333, 0.1664], ["C", 1.0, 0.5, 0.1801], ["C", 0.1667, 0.8333, 0.1801], ["C", 0.0, 0.0, 0.1801], ["C", 0.1667, 0.3333, 0.1801], ["C", 0.3333, 0.6667, 0.1801], ["C", 0.3333, 0.1667, 0.1801], ["C", 0.5, 0.5, 0.1801], ["C", 0.6667, 0.8333, 0.1801], ["C", 0.5, 1.0, 0.1801], ["C", 0.6667, 0.3333, 0.1801], ["C", 0.8333, 0.6667, 0.1801], ["C", 0.8333, 0.1667, 0.1801], ["Si", 1.0, 0.5, 0.2218], ["Si", 0.1667, 0.8333, 0.2218], ["Si", 0.0, 0.0, 0.2218], ["Si", 0.1667, 0.3333, 0.2218], ["Si", 0.3333, 0.6667, 0.2218], ["Si", 0.3333, 0.1667, 0.2218], ["Si", 0.5, 0.5, 0.2218], ["Si", 0.6667, 0.8333, 0.2218], ["Si", 0.5, 1.0, 0.2218], ["Si", 0.6667, 0.3333, 0.2218], ["Si", 0.8333, 0.6667, 0.2218], ["Si", 0.8333, 0.1667, 0.2218], ["C", 0.1667, 0.6667, 0.2357], ["C", 0.3333, 0.0, 0.2357], ["C", 0.1667, 0.1667, 0.2357], ["C", 0.3333, 0.5, 0.2357], ["C", 0.5, 0.8333, 0.2357], ["C", 0.5, 0.3333, 0.2357], ["C", 0.6667, 0.6667, 0.2357], ["C", 0.8333, 0.0, 0.2357], ["C", 0.6667, 0.1667, 0.2357], ["C", 0.8333, 0.5, 0.2357], ["C", 0.0, 0.8333, 0.2357], ["C", 0.0, 0.3333, 0.2357], ["H", 0.1667, 0.6667, 0.2593], ["H", 0.3333, 0.0, 0.2593], ["H", 0.1667, 0.1667, 0.2593], ["H", 0.3333, 0.5, 0.2593], ["H", 0.5, 0.8333, 0.2593], ["H", 0.5, 0.3333, 0.2593], ["H", 0.6667, 0.6667, 0.2593], ["H", 0.8333, 0.0, 0.2593], ["H", 0.6667, 0.1667, 0.2593], ["H", 0.8333, 0.5, 0.2593], ["H", 0.0, 0.8333, 0.2593], ["H", 0.0, 0.3333, 0.2593], ["Hf", 0.9908, 0.3098, 0.6653], ["O", 0.1717, 0.8331, 0.6402], ["O", 0.972, 0.7183, 0.6871], ["O", 0.1074, 0.5107, 0.6962], ["Hf", 0.6823, 0.5887, 0.9367], ["O", 0.5039, 0.9934, 0.7365], ["Si", 0.9558, 0.5387, 0.8408], ["Si", 0.4909, 0.9878, 0.8327], ["Hf", 0.4147, 0.7659, 0.7281], ["O", 0.093, 0.7401, 0.79], ["O", 0.0161, 0.0275, 0.9647], ["O", 0.1309, 0.3715, 0.8026], ["O", 0.1521, 0.3914, 0.7474], ["O", 0.3593, 0.5585, 0.7066], ["O", 0.8457, 0.0583, 0.8989], ["N", 0.5317, 0.8617, 0.8502], ["Si", 0.189, 0.4316, 0.7123], ["O", 0.3532, 0.6697, 0.8093], ["O", 0.0122, 0.9673, 0.6402], ["O", 0.4908, 0.0073, 0.964], ["O", 0.8131, 0.1569, 0.9639], ["O", 0.8315, 0.3284, 0.6853], ["O", 0.1555, 0.3427, 0.6386], ["O", 0.2448, 0.6704, 0.7527], ["O", 0.1102, 0.2782, 0.696], ["O", 0.1153, 0.1974, 0.9176], ["Hf", 0.6812, 0.0344, 0.7631], ["O", 0.9256, 0.6792, 0.8488], ["Si", 0.1902, 0.3134, 0.7738], ["O", 0.3279, 0.9753, 0.917], ["O", 0.6109, 0.4134, 0.8461], ["O", 0.3306, 0.8075, 0.6895], ["O", 0.2968, 0.1723, 0.9621], ["Si", 0.9286, 0.8232, 0.661], ["Si", 0.4174, 0.0913, 0.7355], ["O", 0.1577, 0.8211, 0.9668], ["Hf", 0.1589, 0.5855, 0.7909], ["O", 0.3341, 0.5855, 0.8973], ["Si", 0.1505, 0.1769, 0.9512], ["O", 0.1226, 0.5775, 0.8395], ["O", 0.3216, 0.6623, 0.6407], ["Hf", 0.6684, 0.3048, 0.8776], ["N", 0.8352, 0.5213, 0.7426], ["Hf", 0.3759, 0.0345, 0.6673], ["O", 0.3126, 0.2786, 0.8318], ["O", 0.2625, 0.7903, 0.8752], ["O", 0.6032, 0.8007, 0.7024], ["Hf", 0.67, 0.8928, 0.8869], ["O", 0.6364, 0.7971, 0.9624], ["O", 0.756, 0.2439, 0.7625], ["Hf", 0.1828, 0.9531, 0.7957], ["Hf", 0.1467, 0.6729, 0.6684], ["Hf", 0.1118, 0.2037, 0.8308], ["N", 0.6308, 0.7008, 0.9059], ["Hf", 0.4463, 0.6715, 0.934], ["O", 0.0729, 0.7018, 0.9176], ["Si", 0.979, 0.8533, 0.8577], ["O", 0.845, 0.1623, 0.6391], ["O", 0.016, 0.5029, 0.6398], ["N", 0.6344, 0.1666, 0.9158], ["N", 0.8333, 0.988, 0.74], ["O", 0.3263, 0.0527, 0.7659], ["Hf", 0.6712, 0.6022, 0.8685], ["O", 0.4932, 0.5175, 0.6408], ["Si", 0.6953, 0.338, 0.6739], ["Si", 0.8245, 0.6029, 0.711], ["O", 0.7983, 0.9723, 0.7958], ["Si", 0.9882, 0.2175, 0.9011], ["O", 0.6812, 0.6545, 0.8007], ["O", 0.5659, 0.1331, 0.8517], ["O", 0.6869, 0.3545, 0.6388], ["O", 0.5513, 0.1935, 0.6829], ["O", 0.6397, 0.8133, 0.6395], ["Si", 0.7694, 0.8553, 0.7142], ["O", 0.3202, 0.6623, 0.9656], ["N", 0.6864, 0.4806, 0.9018], ["O", 0.9116, 0.5021, 0.8064], ["O", 0.5483, 0.7971, 0.7634], ["O", 0.5029, 0.5936, 0.8421], ["N", 0.8658, 0.6729, 0.9614], ["O", 0.5128, 0.8772, 0.9168], ["O", 0.8625, 0.8886, 0.6841], ["Si", 0.4885, 0.0129, 0.9284], ["O", 0.4893, 0.9878, 0.6389], ["Si", 0.0244, 0.6781, 0.9516], ["O", 0.1639, 0.3223, 0.9662], ["Hf", 0.503, 0.4339, 0.8107], ["O", 0.7187, 0.3391, 0.9623], ["O", 0.9248, 0.3124, 0.9185], ["Si", 0.6959, 0.353, 0.7551], ["O", 0.9559, 0.8551, 0.7753], ["O", 0.8164, 0.8302, 0.8624], ["O", 0.332, 0.1499, 0.64], ["O", 0.7066, 0.4858, 0.6887], ["O", 0.3045, 0.0384, 0.7089], ["Hf", 0.4872, 0.6671, 0.6641], ["Hf", 0.8534, 0.6327, 0.782], ["O", 0.0142, 0.5305, 0.9651], ["Si", 0.7764, 0.2487, 0.9401], ["O", 0.364, 0.3891, 0.7768], ["Hf", 0.5801, 0.7809, 0.8074], ["O", 0.5445, 0.2614, 0.7375], ["O", 0.3271, 0.9495, 0.8235], ["O", 0.0483, 0.2594, 0.8674], ["O", 0.0886, 0.9025, 0.8852], ["O", 0.6519, 0.413, 0.7847], ["O", 0.0606, 0.9778, 0.8327], ["N", 0.093, 0.1315, 0.7819], ["O", 0.4948, 0.5084, 0.9607], ["Hf", 0.3279, 0.6625, 0.8583], ["O", 0.7723, 0.7099, 0.7256], ["Si", 0.9243, 0.9898, 0.7715], ["Si", 0.1926, 0.8441, 0.8992], ["O", 0.5711, 0.9906, 0.8016], ["O", 0.8666, 0.4088, 0.863], ["O", 0.8381, 0.6879, 0.6391]]}, "definitions": "The barrier for holes is the channel's valence edge less the insulator's, and that for electrons is the insulator's conduction edge less the channel's. By our own rule, the glass's valence edge passes over one filled level for every 20 anions, which in oxides usually puts it 0.2 to 0.7 eV under the highest, and with nitrogen can put it further. Its conduction edge passes over up to as many empty levels that are spread over fewer than ten atoms.", "run_times": ["r²SCAN and HSE06 on the channel's crystal (8 atoms): 8 s on 16 vCPUs (Intel Xeon).", "melt, quench and vibrations of the glass with PET-MAD, 6 runs (110 atoms): 925 to 1,493 s each on 4 vCPUs (Intel Xeon).", "r²SCAN relaxation of the glass in the DFT code, 6 runs (110 atoms): 160 to 501 s each on 16 vCPUs (AMD EPYC).", "levels of the glass in the DFT code, once with HSE06 and twice with dielectric-dependent PBE0, 6 runs (110 atoms): 530 to 707 s each on 16 vCPUs (AMD EPYC, Intel Xeon).", "melt and quench of the insulator on the channel with PET-MAD, 10 runs (284 atoms): 623 to 2,651 s each on 16 vCPUs (AMD EPYC, Intel Xeon).", "r²SCAN relaxation of the stack in the DFT code, 10 runs (380 atoms): 234 to 429 s each on 16 vCPUs (AMD EPYC, Intel Xeon)."]}